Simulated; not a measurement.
{"formula": "HfTi3C4", "space_group": "Pm-3m", "property": "surface energy and work function", "of": {"face": "(2 1 0)", "terminations": ["Ti2C2, with HfTiC2 at 0.99 Å beneath it as cut", "HfTiC2, with Ti2C2 at 0.99 Å beneath it as cut"]}, "method": {"name": "r²SCAN on a slab", "program": "dft", "known_error": "In our r²SCAN tests, work functions were 0.2 eV too low on average and up to 0.7 (37 faces of 16 crystals), and five elements' mean surface energies within 21% of measurement; compounds' are untested."}, "notes": ["The surface stress is rough: in our test on one face of a metal, it went from 0.8 to 1.9 N/m with the mesh and the thickness.", "The cut breaks 20.6 Ti–C (2.21 Å) and 6.9 Hf–C (2.21 Å) bonds per nm², for the two new faces together.", "The slab's two sides differ, so its energy and stress are their means, and any pair of numbers is in the order of the terminations.", "The slab is bare and stoichiometric. A learned potential (PET-OMat) chose its cut and starting positions, from which r²SCAN relaxed it, with its middle held. A reconstruction may have been missed, and no other thickness was tried.", "The values leave out spin–orbit coupling."], "values": {"mean_surface_energy_J_per_m2": 2.71, "work_function_eV": [4.09, 3.85], "mean_tensile_surface_stress_averaged_over_directions_N_per_m": 0.9, "outer_atoms_move_out_from_slab_middle_A": [{"Ti": -0.17, "C": -0.09}, {"Hf": -0.02, "C": -0.06, "Ti": -0.16}]}, "structure": {"cell": {"a": 4.419}, "sites": [["Hf", "1a", 0, 0, 0], ["Ti", "3c", 0, 0.5, 0.5], ["C", "1b", 0.5, 0.5, 0.5], ["C", "3d", 0.5, 0, 0]], "relaxed_in": "r²SCAN", "starting_structure": "a calculated one from the Alexandria database", "slab": {"atoms": 48, "thickness_A": 11.9, "surface_cell": {"a": 4.42, "b": 9.88, "gamma": 90.0}}}, "ground_state": {"method": "r²SCAN", "program": "dft", "energy_above_hull_meV_per_atom": 54, "magnetic_order": "none"}, "run_times": {"this_property": ["The learned potential PET-OMat, first guess at the structure, which DFT may not use (8 atoms): 8 s on 4 vCPUs (Intel Xeon).", "The learned potential PET-OMat, screening and relaxations of candidate slabs, 3 runs (at most 112 atoms): from 38 s (1 face) to 92 s (7 faces) on 16 vCPUs (AMD EPYC), summing to 2.9 min.", "r²SCAN relaxation in a fixed cell (24 atoms, 81 k-points, cell with vacuum, 5 steps): 40 s on 4 vCPUs (Intel Xeon Platinum 8488C).", "r²SCAN single point, 2 runs: 14 s (8 atoms, 2,535 k-points) and 43 s (24 atoms, 169 k-points, cell with vacuum) on 4 vCPUs.", "r²SCAN relaxation in a fixed cell, 2 runs (cell with vacuum): 39 s (32 atoms, 54 k-points, 5 steps) and 75 s (48 atoms, 36 k-points, 6 steps) on 16 vCPUs (AMD EPYC).", "r²SCAN single point, 2 runs (cell with vacuum): 48 s (32 atoms, 117 k-points) and 76 s (48 atoms, 78 k-points) on 16 vCPUs (AMD EPYC).", "r²SCAN single point, 2 runs (8 atoms): 47 s (2,457 k-points) and 52 s (2,574 k-points) on 4 vCPUs (AMD EPYC).", "Together these used 2.0 vCPU-hours.", "These runs were for 3 cuts of its faces together."]}}